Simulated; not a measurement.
{"formula": "ScPt3", "space_group": "P6_3/mmc", "property": "plasma frequency and Fermi velocity", "method": {"name": "r²SCAN", "program": "The DFT code and BoltzTraP2 26.3.1", "known_error": "In our tests on 28 metals, its plasma frequencies missed the measured ones by 13% in the median and were mostly too high, most of all in the magnets Fe and FeSn, at 1.7 and 2.6 times the measured."}, "notes": ["BoltzTraP2 interpolated the bands from 448 irreducible k-points. The sums over the Fermi surface are at 300 K, without spin–orbit coupling. The plasma frequency is Drude's, unscreened. All electrons are taken to have one mean free path λ, which isn't calculated. Correlations that make electrons heavier are left out."], "structure": {"cell": {"a": 5.618, "c": 9.253}, "sites": [["Sc", "2a", 0, 0, 0], ["Sc", "2c", "1/3", "2/3", 0.25], ["Pt", "6g", 0.5, 0, 0], ["Pt", "6h", 0.8291, 0.6582, 0.25]], "relaxed_in": "r²SCAN", "starting_structure": "a calculated one from the Alexandria database"}, "values": {"plasma_frequency_eV": 3.96, "rms_fermi_velocity_1e5_m_per_s": 3.54, "resistivity_times_mean_free_path_1e-16_ohm_m2": 11.8, "lowest_plasma_frequency_eV": 3.67, "highest_plasma_frequency_eV": 4.1, "resistivity_times_mean_free_path_along_best_axis_1e-16_ohm_m2": 10.9, "resistivity_times_mean_free_path_along_worst_axis_1e-16_ohm_m2": 14.0}, "ground_state": {"method": "r²SCAN", "program": "dft", "energy_above_hull_meV_per_atom": 35, "magnetic_order": "none"}, "notes_on_the_results": {"notes": ["The plasma frequency is 4.10 eV in the ab plane and 3.67 along c, with a root mean square of 3.96. On their own k-mesh, these sums have 0.76 states per eV and atom at the Fermi level.", "The resistivity times λ is 10.9 × 10⁻¹⁶ Ω m² in the ab plane and 14.0 along c, with a harmonic mean of 11.8.", "The remaining notes are on the crystal's structure and ground state.", "The crystal lies 35 meV per atom above another structure of this formula, a measured one (COD 1523300) in space group Pm-3m."]}, "run_times": {"this_property": ["r²SCAN single point with band energies, 7 runs (16 atoms, 245 k-points): from 13 s (bands at 76 k-points) to 52 s (bands at 320 k-points) on 16 vCPUs (Intel Xeon), summing to 3.8 min.", "BoltzTraP2, band interpolation and Boltzmann transport, 4 runs (16 atoms, 15 bands): from 3 s (76 irreducible k-points) to 6 s (448 irreducible k-points) on 4 vCPUs (AMD EPYC), summing to 17 s.", "Together these used 62 vCPU-minutes."]}}